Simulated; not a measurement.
{"formula": "Zr3FeZn", "space_group": "Fmmm", "property": "electric field gradients and quadrupole couplings", "method": {"name": "r²SCAN", "program": "dft", "known_error": "In our tests on 74 crystals, none a known magnet or with a U, 83 quadrupole couplings lay typically 10% from the measured ones, but small ones can be far off, and in four salts with nearly degenerate d orbitals Fe's Mössbauer splittings were mostly 1.6 to 3 times too large."}, "notes": ["The gradients are for atoms at rest. Vzz is the tensor's principal value of largest size. A coupling is the size of eQVzz/h, for the isotope's tabulated quadrupole moment Q (Stone, IAEA, INDC(NDS)-0833, 2021). A site's number counts its element's sites in the structure's order.", "The remaining notes are on the crystal's structure and ground state.", "r²SCAN puts the magnetic metals Cr, Fe and Co too low in energy beside many of their compounds, so one that has been made can seem unstable, most of all where that element is among its competing phases.", "r²SCAN can give a metal moments that are too large, or that the real one lacks, and can choose the wrong order."], "caution": "Some of these results are doubtful; see the notes after them.", "structure": {"cell": {"a": 5.854, "b": 8.857, "c": 14.843}, "sites": [["Zr", "8i", 0, 0, 0.1969], ["Zr", "16m", 0, 0.181, 0.3909], ["Fe", "8f", 0.25, 0.25, 0.25], ["Zn", "8g", 0.1985, 0, 0]], "relaxed_in": "r²SCAN", "starting_structure": "a calculated one from the Alexandria database"}, "values": {"sites": {"Zr1": {"Vzz_1e21_V_per_m2": 4.14, "asymmetry": 0.52, "isotope": "91Zr", "quadrupole_coupling_size_MHz": 17.6, "highest_NQR_line_MHz": 5.04}, "Zr2": {"Vzz_1e21_V_per_m2": 5.01, "asymmetry": 0.29, "isotope": "91Zr", "quadrupole_coupling_size_MHz": 21.3, "highest_NQR_line_MHz": 6.29}, "Fe": {"Vzz_1e21_V_per_m2": -1.29, "asymmetry": 0.07}, "Zn": {"Vzz_1e21_V_per_m2": -1.44, "asymmetry": 0.96, "isotope": "67Zn", "quadrupole_coupling_size_MHz": 4.24, "highest_NQR_line_MHz": 1.13}}}, "ground_state": {"method": "r²SCAN", "program": "dft", "energy_above_hull_meV_per_atom": 132, "magnetic_order": "antiferromagnetic"}, "notes_on_the_results": {"notes": ["At Zr1, Zr2 and Fe, a coarser mesh of k-points may change the gradient by up to a quarter, or by 0.04 × 10²¹ V/m² where it is small.", "The gradients are those of the magnetic state, whose order, uneven filling of the orbitals or slight distortion can give a site a gradient or an asymmetry that the structure's symmetry forbids. Where it makes a site's atoms differ, the largest is given. Vzz runs from ±1.39 to 1.44 at Zn, from +3.71 to +4.14 at Zr1 and from +4.28 to +5.01 at Zr2. An NQR line leaves out the hyperfine field of that order, which would split it.", "Where the asymmetry is near 1, Vzz's sign and axis say little."]}, "run_times": {"this_property": ["r²SCAN single point with electric field gradients, 2 runs (40 atoms, spin-polarised): 4.4 min (80 k-points) and 6.6 min (180 k-points) on 16 vCPUs (AMD EPYC)."]}}